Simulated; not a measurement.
{"title": "A matched pair for the selective deposition of Mo: MoCl₅, with SiMe₂Cl₂ as the inhibitor, on TiN(100) and on Al₂O₃", "precursor": "MoCl₅ [molybdenum pentachloride]", "inhibitor": "SiMe₂Cl₂ [dichlorodimethylsilane]", "series": ["Selective deposition: MoCl₅ [molybdenum pentachloride], after each inhibitor, on two surfaces. The first is bare TiN(100), and the second is amorphous Al₂O₃ with 7.2 OH per nm²"], "method": "Plane-wave PAW DFT, on periodic slabs. Learned potentials quenched any glass and proposed the poses and paths, and r²SCAN+rVV10 refined the lowest, so it gives the structures, bond lengths and charges. The other functionals' energies are single points on those structures, with hybrids only where the slab has a gap. A lower pose or path may exist, and only a few sorts of first reaction were searched. On a layer those were up to three sorts at what is left of the surface, and one attack on the inhibitor.", "known_errors": "Such calculations failed our test of whether they predict a measured selectivity. A kinetic rule, which we fixed beforehand, turned their energies into a call of growth on one surface, on the other, or with no selectivity. It was right for 22 of 50 published cases (44%), where always saying “no selectivity” is right for 25. Of the 25 selective cases it got 6 and had 3 backwards, and it called 9 of the other 25 selective. Where all the functionals agreed it was right for 19 of 38. On 24 further cases it got 11, as does that same guess. This tests the slabs, the energies and that rule together, and says nothing of any one energy's accuracy. The simpler comparisons of rates that are given here weren't tested themselves, and neither they nor the methods' agreement should be read as a forecast of whether or where a film grows. Each surface is one small, ideal patch, which is taken to stay as it is. A rate is that of the most reactive site that was found, however scarce, so a face with few such sites can seem as reactive as one with many. Steps, grain boundaries, dirt, later reactions, the precursor's decomposition in the gas and the growth of nuclei are left out, so a ratio of first steps' rates isn't a film's selectivity. This method's transition states missed our check against measurements: r²SCAN+rVV10 put 18 of 19, mostly of small molecules on silicon and metals, lower against the gas than experiments do, and was off by 0.38 eV on average (76% of their mean size, or 3.7 decades in a rate at 250 °C), and rev-vdW-DF2 by 0.30 eV (59%). A second check judged r²SCAN+rVV10's mean errors by pass marks that we fixed beforehand. Its measurements are mostly of small molecules, and its desorptions mostly of weakly bound ones, near 200 K. The 55 free-energy barriers to desorption from metals were 22% off, mostly too high, which passes, but is no better than guessing one value for all (rev-vdW-DF2 was 30% off, mostly too low, and misses). Without Au and Ag r²SCAN+rVV10's error is 32%, which would miss. The 31 on bare oxides and graphite were 18% off, which passes (rev-vdW-DF2 was 29% off, and misses). The 20 prefactors of desorption were 1.5 decades off, mostly too high, which only just passes, but is no better than guessing one value for all. The 16 free-energy barriers to a first reaction on metals were 26% off, mostly too low, which misses (rev-vdW-DF2 was 26% off, mostly too low, and misses). The 14 free-energy barriers to a layer's decomposition on metals were 51% off, mostly too high, which misses, and is no better than guessing one value for all (rev-vdW-DF2 was 50% off, and misses). The worst was four times too high, in a perfect layer that left its fragments no free site, and 3 more layers gave no value. The 10 chances that a precursor reacts at a collision were 4.2 decades off, too high in 8, which misses, and is no better than guessing one value for all (rev-vdW-DF2 was 4.0 decades off, too high in 8, and misses). About half of those references are our estimates from the dose that saturates a face, whereas the calculation is for its best site. The 12 chances that H₂ or CH₄ reacts at a collision with a metal were 1.6 decades off, too high in 12, which passes (rev-vdW-DF2 was 1.0 decades off, too high in 10, and passes). The 43 full layers' densities were 27% off, which misses. On metals the outcome was right for 42 of 43 molecules that react on heating, and 18 of 27 that leave whole, which misses. Another 5 of its slowest cases hadn't ended. No rate was checked for a precursor of Mo, Ru or Hf, on a native oxide, or for any precursor on a layer. The Al₂O₃ slab isn't in its lowest form. The values here count from the slab as it was prepared, unless they say otherwise.", "definitions": "Energies are electronic ones, in eV, with no zero-point term. A binding energy, a top and a reaction energy count from the surface and the molecule apart, and are negative where they lie lower. A reaction's top is its highest saddle, or what stands in for one, and its products may lie higher still. Its barrier is that top above the whole molecule's bound state, as it's given. No barrier was searched between that state and the gas or a path's start, so the desorption barrier is taken as the binding's size. A reaction's values are those of the site where its path was followed, and its product may lie lower at another. A table of the fastest reaction's rates takes each method's own fastest at each temperature. Where an earlier saddle is given, though, it does lie between the gas and the bound state, and the top is the highest after it. But on a layer each reaction's way in from the gas was followed too, and gives the top where it's the harder step. A layer's loss counts from the intact layer, with any co-reactant apart. It's that of one of the better-held molecules, so a weaker one may go sooner, and the last ones later. A method that has no value for it is given r²SCAN+rVV10's in the fates. Those and the uptakes are a freshly dosed layer's, before any co-reactant. A star marks what is bound to the surface, and ·H a molecule or ligand that has taken up a hydrogen.", "rates": {"about": "Rates are by transition-state theory, from each named method's energies on r²SCAN+rVV10's structures, with a value for each temperature. The spread is the range of the methods' logarithms. rev-vdW-DF2 and optB88-vdW are close kin, so their agreement shows little. Gases are ideal, with their translation, rigid rotation, symmetry number and spin. Calculated vibrations are r²SCAN+rVV10's harmonic ones, of the whole molecule and of the surface's light atoms that it engages. A small imaginary one counts as real, and any under 50 cm⁻¹ is raised to that. Vibrations from the clean face are r²SCAN+rVV10's harmonic ones for the same sort of state without the inhibitor, so they leave out any entropy that crowding takes. Estimated vibrations come from a rule of ours, which turns a gas's rigid motions into soft vibrations and is fitted to calculated ones, so their prefactors are only typical ones. On 919 calculated states, most of them outside that fit, it misses the free energy's thermal part by 12% on average (about 13-fold in a rate at 280 °C), and by far more with bulky ligands, so it's shifted to match a like calculated state where there is one. Every site is taken to cover 0.2 nm², to match the calculated one, to ignore its neighbours and to trap each molecule that strikes it while it's empty. Desorption follows from that by detailed balance. Where an earlier saddle lies between the gas and the bound molecule, desorption has to cross that too. “At once” marks a constant over kT/h, about 10¹³ s⁻¹, where this theory fails and no spread is given. A reaction's rate is how fast an unreacted site is converted for good, if that were its only reaction. A product can fall back until its by-product leaves, or until a further step uses it up, which is assumed to take a second. Only the time that a site spends unreacted is counted, so a rate can exceed that step's. A layer's group that leaves as a molecule counts as lost only once it's in the gas. The rate includes the wait for a molecule, so it can't exceed the collisions, and methods that all reach that limit may still differ on the barrier. Tunnelling, other conformers and a weakly bound molecule's free gliding are left out, so the spread isn't the whole error. These are single steps on an ideal face, and not rates of growth.", "celsius": [250, 400, 550], "pressures_Pa": {"precursor": 10, "inhibitor": 100}}, "surfaces": {"TiN(100)": {"is": "bare TiN(100)", "work_function_eV": {"r²SCAN+rVV10": 2.79}}, "Al₂O₃": {"is": "amorphous Al₂O₃ with 7.2 OH per nm²", "note": "This is one patch of 1.1 nm² of one glass, whose sites differ from each other and from other patches'.", "its_form_here": "These are the values of another form of the surface, 0.15 eV below the prepared one in r²SCAN+rVV10, to which it relaxed once a molecule was taken off.", "slab's_band_edges_from_the_vacuum_eV": {"r²SCAN+rVV10": {"highest_filled": -6.02, "lowest_empty": -1.62}, "HSE06-D3(BJ)": {"highest_filled": -6.81, "lowest_empty": -1.44}}}}, "precursor_on_the_clean_surfaces": {"TiN(100)": {"cell": "1.16 nm², 104 atoms before the gas, 3×3 k-points and 510 eV", "whole_molecule": {"held_by": "4 bonds between its Cl and the face's Ti and 1 bond between its Mo and the face's N", "shortest_distances_Å": {"its Cl to the face's Ti": 2.42, "its Mo to the face's N": 2.23}, "its_most_stretched_bond": "Mo–Cl, by 10%", "bader_charge_of_the_bound_molecule_e": -1.43, "binding_energy_eV": {"r²SCAN+rVV10": -6.57, "rev-vdW-DF2": -5.69, "optB88-vdW": -5.89, "spread": "0.88 eV (13%)"}, "vibrations": "calculated", "desorption": {"log10_prefactor_per_second_at_400_C": 18.9, "log10_rate_constant_per_second": {"r²SCAN+rVV10": [-43.1, -29.3, -20.5], "rev-vdW-DF2": [-34.6, -22.7, -15.1], "optB88-vdW": [-36.6, -24.2, -16.4], "spread": [8.5, 6.6, 5.4]}}}, "fastest_reaction_by_r²SCAN+rVV10_at_400_C": {"equation": "MoCl₅ → MoCl₄* + Cl*", "doubts": ["Some of these results are doubtful; see the notes after them."], "sort": "scission of its Mo–Cl bond", "lengths_at_its_top_Å": {"Mo–Cl, parting": 3.46}, "bader_charge_of_the_gas's_atoms_at_its_end_e": -1.78, "reaction_energy_eV": {"r²SCAN+rVV10": -6.79, "rev-vdW-DF2": -5.97, "optB88-vdW": -6.19, "spread": "0.82 eV (12%)"}, "vibrations": "calculated", "log10_prefactor_per_second_at_400_C": 12.8, "notes_on_the_results": {"doubts": ["By r²SCAN+rVV10 at 400 °C its product mostly falls back, so its rate rests on the assumed further step, and would be higher if that is quicker."]}}}}, "inhibitor_on_the_clean_surfaces": {"TiN(100)": {"cell": "1.16 nm², 104 atoms before the gas, 3×3 k-points and 510 eV", "whole_molecule": {"held_by": "1 bond between its Si and the face's N and 2 bonds between its Cl and the face's Ti", "shortest_distances_Å": {"its Si to the face's N": 1.75, "its Cl to the face's Ti": 2.51}, "its_most_stretched_bond": "Si–Cl, by 18%", "bader_charge_of_the_bound_molecule_e": -0.01, "binding_energy_eV": {"r²SCAN+rVV10": -1.6, "rev-vdW-DF2": -1.3, "optB88-vdW": -1.43, "spread": "0.30 eV (19%)"}, "vibrations": "calculated", "desorption": {"log10_prefactor_per_second_at_400_C": 17.6, "log10_rate_constant_per_second": {"r²SCAN+rVV10": [3.4, 6.6, 8.6], "rev-vdW-DF2": [6.3, 8.8, 10.4], "optB88-vdW": [5.0, 7.9, 9.6], "spread": [2.9, 2.2, 1.8]}}}, "fastest_reaction_by_r²SCAN+rVV10_at_400_C": {"equation": "SiMe₂Cl₂ → SiMe₂Cl* + Cl*", "doubts": ["Some of these results are doubtful; see the notes after them."], "sort": "scission of its Si–Cl bond", "lengths_at_its_top_Å": {"Si–Cl, parting": 3.48}, "bader_charge_of_the_gas's_atoms_at_its_end_e": 0.01, "reaction_energy_eV": {"r²SCAN+rVV10": -1.73, "rev-vdW-DF2": -1.41, "optB88-vdW": -1.58, "spread": "0.32 eV (18%)"}, "vibrations": "calculated", "log10_prefactor_per_second_at_400_C": 12.8, "notes_on_the_results": {"doubts": ["By r²SCAN+rVV10 at 400 °C its product mostly falls back, so its rate rests on the assumed further step, and would be higher if that is quicker.", "Another proposed path, which might be lower, came to nothing in DFT."]}}}, "Al₂O₃": {"cell": "1.11 nm², 111 atoms before the gas, 1×1 k-points and 540 eV", "whole_molecule": {"held_by": "1 bond between its Si and the face's O and 4 hydrogen bonds between its Cl and the face's H", "shortest_distances_Å": {"its Si to the face's O": 1.75, "its Cl to the face's H": 1.99}, "its_most_stretched_bond": "Si–Cl, by 16%", "bader_charge_of_the_bound_molecule_e": 0.08, "binding_energy_eV": {"r²SCAN+rVV10": -0.94, "rev-vdW-DF2": -0.8, "optB88-vdW": -0.99, "HSE06-D3(BJ)": -0.99, "ωB97M-V": -0.95, "spread": "0.19 eV (20%)"}, "vibrations": "calculated", "desorption": {"log10_prefactor_per_second_at_400_C": 12.7, "log10_rate_constant_per_second": {"r²SCAN+rVV10": [5.9, 7.4, 8.4], "rev-vdW-DF2": [6.2, 7.7, 8.6], "optB88-vdW": [6.3, 7.7, 8.6], "HSE06-D3(BJ)": [6.1, 7.6, 8.5], "ωB97M-V": [6.3, 7.7, 8.6], "spread": [0.4, 0.3, 0.2]}}}, "fastest_reaction_by_r²SCAN+rVV10_at_400_C": {"equation": "O–H* + SiMe₂Cl₂ → O–SiMe₂Cl* + HCl", "doubts": ["Some of these results are doubtful; see the notes after them."], "sort": "exchange of its Cl with the face's O–H", "lengths_at_its_top_Å": {"O–H, parting": 0.96, "Si–Cl, parting": 2.69, "H–Cl, forming": 3.69, "Si–O, forming": 1.73}, "earlier_saddle_on_the_way_to_the_bound_molecule_eV": {"r²SCAN+rVV10": -0.26, "rev-vdW-DF2": -0.15, "optB88-vdW": -0.34, "HSE06-D3(BJ)": -0.33, "ωB97M-V": -0.3, "spread": "0.19 eV (73%)"}, "reaction_energy_with_the_by_product_in_the_gas_eV": {"r²SCAN+rVV10": -0.59, "rev-vdW-DF2": -0.54, "optB88-vdW": -0.67, "HSE06-D3(BJ)": -0.66, "ωB97M-V": -0.62, "spread": "0.13 eV (22%)"}, "the_same_with_the_product_settled_to_a_lower_form_which_the_rates_do_not_use_eV": {"r²SCAN+rVV10": -0.7, "rev-vdW-DF2": -0.64, "optB88-vdW": -0.79, "HSE06-D3(BJ)": -0.78, "ωB97M-V": -0.76, "spread": "0.15 eV (21%)"}, "vibrations": "calculated", "log10_prefactor_per_second_at_400_C": 13.0, "notes_on_the_results": {"doubts": ["Its path starts from a form in which the molecule has made a five-fold adduct. The one way there that DFT traced has a saddle above the rest of its path, at about -0.26 eV in r²SCAN+rVV10. The bound molecule lies behind that too, so it counts in the rate from the gas, but not in the barrier from there. Another way might be lower."]}}, "other_reactions": [{"equation": "SiMe₂Cl₂ → SiMe₂Cl* + Cl*, with one of the face's OH pulled off it and onto the Si in the product's settled form, so that the unit has no bond to the face", "doubts": ["Some of these results are doubtful; see the notes after them."], "r²SCAN+rVV10": {"reaction_energy_eV": -1.4}, "notes_on_the_results": {"doubts": ["Its product is a neutral SiC₂H₇OCl with no bond to the face, which could desorb. That wasn't calculated, so its rate isn't that of anything's staying, and leaves out any escape before that product falls back.", "A path with a saddle 0.50 eV lower was passed over, for its poorer product or its other stages.", "Its reaction energy is that of a lower form of the product, to which no way was calculated."]}}]}}, "inhibitor_layers": {"TiN(100)": {"form": "a layer of SiC₂H₆Cl and Cl from SiMe₂Cl₂, held by Si–N and Cl–Ti bonds (SiMe₂Cl₂ → SiC₂H₆Cl* + Cl*)", "doubts": ["Some of these results are doubtful; see the notes after them."], "molecules_in_the_cell": 3, "molecules_per_nm2": 1.7, "height_Å": 4.1, "bonds_to_the_face_of_its_largest_fragment": {"Si–N": {"for_each_molecule": 1.0, "mean_Å": 1.73}, "Cl–Ti": {"for_each_molecule": 1.0, "mean_Å": 2.67}}, "share_of_the_face_hidden_from_above": 0.71, "widest_opening_from_above_Å": 3.4, "widest_opening_with_one_missing_Å": 6.1, "energy_of_adding_the_first_eV": {"r²SCAN+rVV10": -1.71, "rev-vdW-DF2": -1.39, "optB88-vdW": -1.56, "spread": "0.32 eV (19%)"}, "loss_by_heat": {"equation": "C₂H₆ClSi* → CH₃* + CH₃ClSi*", "doubts": ["Only the scission of one of each molecule's Si–C bonds was searched. Its other bonds may part far sooner.", "Some of these results are doubtful; see the notes after them."], "reaction_energy_eV": {"r²SCAN+rVV10": 1.3, "rev-vdW-DF2": 1.36, "optB88-vdW": 1.33, "spread": "0.06 eV (5%)"}, "vibrations": "calculated and estimated", "log10_rate_of_crossing_its_top_per_molecule_per_second": {"r²SCAN+rVV10": [-3.1, 0.5, 2.9], "rev-vdW-DF2": [-3.3, 0.4, 2.7], "optB88-vdW": [-3.5, 0.2, 2.6], "spread": [0.4, 0.3, 0.3]}, "notes_on_the_results": {"doubts": ["By r²SCAN+rVV10 at 400 °C its product mostly falls back, so its rate of crossing is an upper limit on its decomposing by this path.", "In C₂H₆ClSi* → CH₃* + CH₃ClSi* nothing was followed to the gas. Its products lie where the path ended, which may be far above their lowest places. So the molecule may decompose nearly as fast as it crosses that top."]}}, "notes_on_the_results": {"doubts": ["The program warned of the cell with 1 molecule (density in vacuum).", "The program warned of the cell with 2 molecules (density in vacuum).", "The program warned of the cell with 3 molecules (density in vacuum).", "The program warned of the cell with 4 molecules (density in vacuum).", "The program warned of the layer with a hole (density in vacuum)."]}}, "Al₂O₃": {"form": "a layer of SiC₂H₆Cl from SiMe₂Cl₂, held by Si–O bonds, in place of some of the face's H (SiMe₂Cl₂ + H* → SiC₂H₆Cl* + HCl)", "molecules_in_the_cell": 4, "molecules_per_nm2": 3.6, "height_Å": 3.6, "bonds_to_the_face": {"Si–O": {"for_each_molecule": 1.0, "mean_Å": 1.61}}, "share_of_the_face_hidden_from_above": 0.96, "widest_opening_from_above_Å": 0.9, "widest_opening_with_one_missing_Å": 3.9, "face's_protons_left_in_the_cell": {"O–H": 4}, "energy_of_adding_the_first_eV": {"r²SCAN+rVV10": -0.74, "rev-vdW-DF2": -0.65, "optB88-vdW": -0.8, "HSE06-D3(BJ)": -0.8, "ωB97M-V": -0.78, "spread": "0.15 eV (20%)"}, "loss_by_heat": {"equation": "C₂H₆ClOSi* + H* → C₂H₇ClOSi", "doubts": ["Some of these results are doubtful; see the notes after them."], "reaction_energy_with_the_by_product_in_the_gas_eV": {"r²SCAN+rVV10": 1.41, "rev-vdW-DF2": 1.12, "optB88-vdW": 1.38, "HSE06-D3(BJ)": 1.51, "ωB97M-V": 1.51, "spread": "0.39 eV (28%)"}, "vibrations": "calculated", "log10_rate_per_molecule_per_second": {"r²SCAN+rVV10": [6.5, 8.4, 9.2], "rev-vdW-DF2": [8.0, 9.1, 9.8], "optB88-vdW": [6.8, 8.8, 9.6], "HSE06-D3(BJ)": [5.6, 8.1, 9.0], "ωB97M-V": [5.6, 7.8, 8.8], "spread": [2.4, 1.3, 1.0]}, "notes_on_the_results": {"doubts": ["The layer is crowded, in that its weakest molecule gains 0.9 eV less than a lone one in r²SCAN+rVV10. Any one molecule's loss can relieve that, so a fast loss may only thin the layer."]}}}}, "precursor_on_a_full_layer": {"TiN(100)": "It wasn't calculated, since this layer isn't shown to stay at any of these temperatures, by any of the methods.", "Al₂O₃": {"note": "These take the layer as given, though r²SCAN+rVV10 doesn't show it to stay at 250 or 400 or 550 °C.", "cell": "1.11 nm², with 147 atoms in the slab and its layer, 1×1 k-points and a cutoff of 540 eV", "whole_molecule": {"held_by": "no bond or hydrogen bond, going by distances", "shortest_distances_Å": {"its Cl to an inhibitor's H": 2.71}, "height_of_its_Mo_above_the_undisturbed_layer's_highest_heavy_atom_Å": 2.6, "bader_charge_of_the_bound_molecule_e": -0.02, "binding_energy_eV": {"r²SCAN+rVV10": -0.51, "rev-vdW-DF2": -0.47, "optB88-vdW": -0.67, "HSE06-D3(BJ)": -0.64, "spread": "0.20 eV (39%)"}, "vibrations": "estimated", "desorption": {"log10_rate_constant_per_second": {"r²SCAN+rVV10": [13.0, "at once", "at once"], "rev-vdW-DF2": ["at once", "at once", "at once"], "optB88-vdW": [11.5, 12.7, "at once"], "HSE06-D3(BJ)": [11.8, 12.9, "at once"]}}}}}, "precursor_on_a_layer_with_one_molecule_missing": {"TiN(100)": "It wasn't calculated, since this layer isn't shown to stay at any of these temperatures, by any of the methods.", "Al₂O₃": {"note": "These take the layer as given, though r²SCAN+rVV10 doesn't show it to stay at 250 or 400 or 550 °C.", "cell": "1.11 nm², with 138 atoms in the slab and its layer, 1×1 k-points and a cutoff of 540 eV", "doubts": ["Some of these results are doubtful; see the notes after them."], "whole_molecule": {"held_by": "hydrogen bonding of its Cl to the face's H", "shortest_distances_Å": {"its Cl to the face's H": 2.34}, "height_of_its_Mo_above_the_undisturbed_layer's_highest_heavy_atom_Å": 0.3, "bader_charge_of_the_bound_molecule_e": -0.01, "binding_energy_eV": {"r²SCAN+rVV10": -0.64, "rev-vdW-DF2": -0.56, "optB88-vdW": -0.87, "HSE06-D3(BJ)": -0.86, "spread": "0.31 eV (48%)"}, "vibrations": "estimated", "desorption": {"log10_prefactor_per_second_at_400_C": 16.5, "log10_rate_constant_per_second": {"r²SCAN+rVV10": [11.7, 12.8, "at once"], "rev-vdW-DF2": [12.6, "at once", "at once"], "optB88-vdW": [9.5, 11.1, 12.1], "HSE06-D3(BJ)": [9.6, 11.2, 12.1], "spread": [3.1, null, null]}}}, "fastest_reaction_by_r²SCAN+rVV10_at_400_C": {"equation": "O–H* + MoCl₅ → O–MoCl₄* + HCl", "doubts": ["Some of these results are doubtful; see the notes after them."], "sort": "exchange of its Cl with the face's O–H", "lengths_at_its_top_Å": {"O–H, parting": 1.17, "H–Cl, forming": 1.55, "Mo–O, forming": 1.84}, "reaction_energy_with_the_by_product_in_the_gas_eV": {"r²SCAN+rVV10": -0.36, "rev-vdW-DF2": -0.18, "optB88-vdW": -0.44, "HSE06-D3(BJ)": -0.7, "spread": "0.52 eV (144%)"}, "desorption_barrier_of_the_by_product_eV": "The products lie under 0.1 eV higher apart than where the path ended, which may be a strained state.", "vibrations": "calculated and from the clean face and estimated", "log10_prefactor_per_second_at_400_C": 11.7, "notes_on_the_results": {"doubts": ["Other bonds changed too, or an inhibitor was pushed up, and the energies include that."]}}, "other_reactions": [{"equation": "MoCl₅ → MoCl₄* + Cl*", "doubts": ["Some of these results are doubtful; see the notes after them."], "notes_on_the_results": {"doubts": ["At 400 °C its product mostly falls back.", "Other bonds changed too, or an inhibitor was pushed up, and the energies include that."]}}, {"equation": "O–[C₂H₆ClSi]* + MoCl₅ → O–MoCl₄* + [C₂H₆ClSi]Cl, where the inhibitor's group is in square brackets", "doubts": ["Some of these results are doubtful; see the notes after them."], "r²SCAN+rVV10": {"reaction_energy_with_the_by_product_in_the_gas_eV": -0.52}, "notes_on_the_results": {"doubts": ["Its saddle wasn't followed down to the reactants and the products."]}}], "notes_on_the_results": {"doubts": ["D3's coefficients for Mo switch near these structures, by a step of about 0.11 eV for each such atom, so HSE06-D3(BJ)'s values are less sure."]}}}, "comparison": {"about": "These are calculated steps on ideal slabs, and no forecast of whether or where a film grows, even where the methods agree. A rule that we built on such steps called 22 of 50 published cases of selective deposition rightly (44%), where always saying “no selectivity” gets 25. What follows comes from the same states as the rates above. The precursor's uptake is how often an empty site gains it for at least a second. Where the bound molecule stays that long, every collision is assumed to count, less any that a calculated saddle before that state turns back. Otherwise it's the collisions times the chance of its likeliest reaction that leaves its central atom there. It has a range where a product can fall back or carry that atom off, or where the whole molecule, if it ignored its neighbours, would fill most sites but leaves within a second, as the further step that uses that state up takes a second or no time. Where r²SCAN+rVV10 has a by-product leave within that second, its calculated exit is the further step, and gives no range. By our own criterion the inhibitor stays where a lone molecule takes the layer's form within 100 s at 100 Pa, and then can't return to the gas within a second. A form that loses an H to a metal, or an acidic one to a bare metallic nitride's N or a metal's adsorbed O (whose hop to the metal is assumed), stays instead unless it's over 0.2 eV uphill in free energy, with that H adsorbed or gone as H₂ at 0.1 Pa, and always where we lack the H's energy. The layer is then taken to be complete, unless heat removes one of its molecules, or takes one over the top of a scission on a metal (other than a β hydrogen's), within a second, which may only thin it, and the precursor then has no rate. Nor has it where a form that wouldn't last crosses such a top, or loses one of two fragments other than H, sooner than it returns to the gas. Otherwise, where no form stays the surface is taken to be clean, though a few molecules may still break there, and where only another form does, whose layer wasn't calculated, the precursor has no rate. A layer is full by our own cut-off on what a further molecule gains, and a missing molecule's site is as it was before the inhibitor came. Further bonds, cross-links and reactions of a molecule's leftover ligands are left out, and only a few sorts of loss were searched. A form that has given off a by-product is assumed not to return, though on a hydroxylated oxide it might, by taking a neighbouring OH's proton.", "the_inhibitor's_fate": {"TiN(100)": {"note": "These leave out a possible way of decomposing, which wasn't searched.", "r²SCAN+rVV10": ["doesn't stay", "doesn't stay but may leave fragments", "doesn't stay but may leave fragments"], "rev-vdW-DF2": ["doesn't stay", "doesn't stay but may leave fragments", "doesn't stay but may leave fragments"], "optB88-vdW": ["doesn't stay", "doesn't stay but may leave fragments", "doesn't stay but may leave fragments"]}, "Al₂O₃": {"r²SCAN+rVV10": ["thins or decomposes", "thins or decomposes", "thins or decomposes"], "rev-vdW-DF2": ["thins or decomposes", "thins or decomposes", "thins or decomposes"], "optB88-vdW": ["thins or decomposes", "thins or decomposes", "thins or decomposes"], "HSE06-D3(BJ)": ["thins or decomposes", "thins or decomposes", "thins or decomposes"], "ωB97M-V": ["thins or decomposes", "thins or decomposes", "thins or decomposes"]}}, "log10_of_the_precursor's_uptake_on_TiN(100)_over_that_on_Al₂O₃": {"without the inhibitor": {"r²SCAN+rVV10": [0.0, 0.0, 0.0], "rev-vdW-DF2": [0.0, 0.0, 0.0], "optB88-vdW": [0.0, 0.0, 0.0], "spread": [0.0, 0.0, 0.0]}}, "at_400_C": {"the inhibitor": "By r²SCAN+rVV10, on TiN(100) the inhibitor doesn't stay but may leave fragments, and on Al₂O₃ it thins or decomposes. On Al₂O₃ heat removes a better-held molecule of the layer in about 10^-8 s (C₂H₆ClOSi* + H* → C₂H₇ClOSi, +1.4 eV). What that leaves can differ from the calculated gap.", "without the inhibitor": "By r²SCAN+rVV10, on TiN(100) the precursor binds by 6.6 eV and stays, and is assumed to be taken up at every collision, which is an upper limit, as any barrier on its way in is left out. On Al₂O₃ the precursor is taken up by reacting (O–H* + MoCl₅ → O–MoCl₄* + HCl), at about 10^4 s⁻¹. On Al₂O₃ part of that reaction's way has no calculated top, so the rate may be too high. Its calculated uptake is within tenfold on the two by all 3 methods. It's over 1 s⁻¹ on both by all 3 methods."}}, "run_times": {"about": "Measured hours of all the calculations that this pair draws on, most of which other records share. A card is a GPU.", "programs": ["dft", "dft", "PET-MAD-S 1.6.0", "simple-dftd3 1.7"], "r²SCAN+rVV10": {"core_hours": 841.33}, "rev-vdW-DF2": {"core_hours": 62.0}, "optB88-vdW": {"core_hours": 54.02}, "HSE06-D3(BJ)": {"core_hours": 67.15, "card_hours": 0.08}, "ωB97M-V": {"core_hours": 65.68, "card_hours": 0.03}, "searches, and other runs": {"core_hours": 516.95, "card_hours": 0.25}}}